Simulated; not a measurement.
{"formula": "C9H7CrNO3", "space_group": "P-1", "property": "orbital make-up of the electronic states", "method": {"name": "r²SCAN+rVV10, with Löwdin's projections of the states", "program": "our DFT code", "known_error": "In our tests on 61 crystals, our DFT code and VASP agreed within 0.05 eV on a centre and 1 point on a share nine times in ten, but another choice of orbitals often changes a share by 10 to 60% of itself, and typically moves a centre by 0.1 eV, or by 0.3 for an early metal's d and 0.7 for a metal's p."}, "notes": ["Our DFT code projects the states on free atoms' orbitals, made orthogonal by Löwdin's method, and our own script averages over energy, so counts and shares are approximate.", "A shell's centre is the mean energy of the middle 80% of its filled states, over all its element's atoms, and its marks are the means around their 10% and 90% points. Its count includes its share of the bonds, so a formally empty shell has one too.", "Energies are from the valence-band top, and states are counted down to −12 eV. A shell may have gaps between its marks, so its centre is a mean and needn't be a level. Weight in a distant band can pull a mark far out, and the centre too.", "The shares of the highest filled and the lowest empty state are means over any states that are degenerate with them. Those within 0.3 eV can differ, since a flatter band nearby can outweigh that state.", "The rest of the states lies in shells that aren't named, such as most elements' outer s, or in no orbital, as between the atoms. Most metals' empty p shells aren't projected on, so their neighbours' counts and shares take in part of that weight.", "The remaining notes are on the crystal's structure and ground state.", "In a crystal of molecules, the gap in r²SCAN+rVV10 was typically 35 to 45% narrower than by G₀W₀ in our tests."], "caution": "Some of these results are doubtful; see the notes after them.", "values": {"filled_shells": {"N 2p": {"electrons_per_atom": 4.1, "centre_eV": -6.09, "lower_mark_eV": -10.3, "upper_mark_eV": -1.2}, "H 1s": {"electrons_per_atom": 0.6, "centre_eV": -7.19, "lower_mark_eV": -10.8, "upper_mark_eV": -4.2}, "Cr 3d": {"electrons_per_atom": 5.3, "centre_eV": -1.4, "lower_mark_eV": -5.9, "upper_mark_eV": -0.1}, "C 2p": {"electrons_per_atom": 2.6, "centre_eV": -5.76, "lower_mark_eV": -9.8, "upper_mark_eV": -2.2}, "O 2p": {"electrons_per_atom": 4.5, "centre_eV": -6.06, "lower_mark_eV": -8.9, "upper_mark_eV": -2.7}}, "shares_within_0.3_eV_of_the_valence_band_top_percent": {"Cr 3d": 58, "C 2p": 20, "O 2p": 19, "N 2p": 1, "the rest": 2}, "shares_within_0.3_eV_of_the_conduction_band_bottom_percent": {"C 2p": 80, "O 2p": 7, "Cr 3d": 6, "H 1s": 1, "the rest": 7}, "shares_of_the_highest_filled_state_percent": {"Cr 3d": 59, "C 2p": 21, "O 2p": 17, "N 2p": 1, "the rest": 2}, "shares_of_the_lowest_empty_state_percent": {"C 2p": 81, "O 2p": 7, "Cr 3d": 6, "the rest": 5}}, "structure": {"cell": {"a": 6.914, "b": 7.149, "c": 9.278, "alpha": 82.63, "beta": 84.5, "gamma": 70.52}, "sites": [["N", "2i", 0.0516, 0.2595, 0.2802], ["H", "2i", 0.0273, 0.3428, 0.1832], ["H", "2i", 0.0563, 0.3287, 0.3673], ["H", "2i", 0.1276, 0.0499, 0.0522], ["H", "2i", 0.2131, 0.0124, 0.5101], ["H", "2i", 0.2492, 0.6811, 0.0651], ["H", "2i", 0.3343, 0.6463, 0.5228], ["H", "2i", 0.3448, 0.474, 0.3008], ["Cr", "2i", 0.4803, 0.8324, 0.2489], ["C", "2i", 0.1388, 0.0604, 0.2837], ["C", "2i", 0.1655, 0.9617, 0.1557], ["C", "2i", 0.2146, 0.9413, 0.4139], ["C", "2i", 0.2337, 0.7524, 0.1636], ["C", "2i", 0.2838, 0.7318, 0.4203], ["C", "2i", 0.2886, 0.6348, 0.2967], ["C", "2i", 0.3071, 0.2764, 0.6374], ["C", "2i", 0.344, 0.2926, 0.8918], ["C", "2i", 0.4369, 0.949, 0.7919], ["O", "2i", 0.1633, 0.3489, 0.5678], ["O", "2i", 0.2224, 0.3818, 0.9756], ["O", "2i", 0.3807, 0.8113, 0.8142]], "relaxed_in": "r²SCAN+rVV10", "starting_structure": "a measured one from the Crystallography Open Database"}, "ground_state": {"method": "r²SCAN+rVV10", "program": "our DFT code", "energy_above_hull_meV_per_atom": 322, "magnetic_order": "none"}, "notes_on_the_results": {"notes": ["What a shell has below the lowest energy that is counted, as in the 2s bands of N, O and F, is left out, so its count can be short. That limit may run through a band here, so the marks and centres of N 2p and H 1s may depend on it.", "The remaining notes are on the crystal's structure and ground state.", "Its volume ends 6% smaller than in the measured structure from which it began. The calculation leaves out thermal and zero-point expansion."]}, "run_times": {"this_property": ["Our DFT code, r²SCAN+rVV10 single point with density of states (42 atoms, 48 k-points, 486-point k-mesh for the density of states): 91 s on 16 vCPUs (AMD EPYC)."]}}